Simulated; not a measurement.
{"formula": "ScRh3B", "space_group": "Pm-3m", "property": "vacancy", "of": {"defect": "Rh vacancy", "charge": 0}, "method": {"name": "r²SCAN supercell, relaxed in a fixed cell", "program": "dft", "known_error": "In 25 pure metals the vacancy's energy was 0.3 eV from the measured one on average and up to 1.1 eV off; no alloy or metallic compound was checked, and of magnetic compounds only two oxides, whose O vacancies were 0.3 and 0.9 eV too high."}, "notes": ["It is in a supercell of 60 atoms that repeats every 10.0 Å.", "In the compound the chemical potential of Rh is at most its element's, and wherever it is lower, the vacancy costs less by as much."], "caution": "Some of these results are doubtful; see the notes after them.", "values": {"formation_energy_with_its_atom_put_in_its_element_eV": 1.03, "the_same_with_no_atom_moved_eV": 2.2, "element_as": "fcc Rh (space group Fm-3m)", "change_of_net_moment_muB": 0.0}, "structure": {"cell": {"a": 4.091}, "sites": [["Sc", "1a", 0, 0, 0], ["Rh", "3c", 0, 0.5, 0.5], ["B", "1b", 0.5, 0.5, 0.5]], "relaxed_in": "r²SCAN", "starting_structure": "a measured one from the Crystallography Open Database"}, "ground_state": {"method": "r²SCAN", "program": "dft", "energy_above_hull_meV_per_atom": 0, "magnetic_order": "none"}, "notes_on_the_results": {"notes": ["The energy with no atom moved is rough, since it adds the gain by relaxing as found on the relaxation's coarser k-points.", "Relaxing moves the nearest atoms: 2 B by 1.18 Å inwards. The distances that shorten by 0.4 Å or more, to under 3.6 Å, are 1 B–B from 4.09 to 1.73 Å, 8 B–Sc from 3.54 to 2.89 Å and 8 B–Rh from 4.57 to 3.52 Å.", "The final run's finer k-points raised the vacancy's energy by 0.09 eV, which is included. A learned potential (PET-OMat) gave DFT its first guess. It also pushed the atoms around this vacancy to look for other minima, and the lowest that it reached in that way led DFT to the form that counts. Such a search can miss a still lower one. Also relaxed: the same site from its first guess, 0.02 eV higher (its largest move is B's 0.53 Å)."]}, "run_times": {"this_property": ["The learned potential PET-OMat, relaxations of a supercell with a vacancy (59 atoms, 1 defect position): 37 s on 16 vCPUs (Intel Xeon).", "r²SCAN relaxation in a fixed cell, 4 runs (3×3×3 k-mesh): from 51 s (59 atoms, 5 steps) to 66 s (59 atoms, 7 steps) on 16 vCPUs (AMD EPYC), summing to 3.8 min.", "r²SCAN single point, 9 runs (59 atoms): from 32 s (3×3×3 k-mesh) to 3.1 min (192 k-points) on 16 vCPUs (AMD EPYC), summing to 15 min.", "r²SCAN single point, 2 runs (5 atoms): 8 s (324 k-points) and 30 s (2,304 k-points) on 4 vCPUs (AMD EPYC).", "Together these used 5.1 vCPU-hours.", "Its runs, timed or not, include those on the perfect crystal, but not any shared ones behind its element's energy."]}}